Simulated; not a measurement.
{"formula": "CsLiUCl5", "space_group": "C2/c", "property": "electric field gradients and quadrupole couplings", "method": {"name": "r²SCAN+U (U = 1 eV on uranium)", "program": "dft", "known_error": "In our tests on 74 crystals, none a known magnet or with a U, 83 quadrupole couplings lay typically 10% from the measured ones, but small ones can be far off, and in four salts with nearly degenerate d orbitals Fe's Mössbauer splittings were mostly 1.6 to 3 times too large."}, "notes": ["The gradients are for atoms at rest. Vzz is the tensor's principal value of largest size. A coupling is the size of eQVzz/h, for the isotope's tabulated quadrupole moment Q (Stone, IAEA, INDC(NDS)-0833, 2021). A site's number counts its element's sites in the structure's order.", "Spin–orbit coupling is left out, which can move the gradients at and beside U. In our tests it moved some heavy elements' by next to nothing, and Bi's in Bi₂Se₃ by over half.", "The gradients are those of the magnetic state, whose order, uneven filling of the orbitals or slight distortion can give a site a gradient or an asymmetry that the structure's symmetry forbids. Where it makes a site's atoms differ, the largest is given. An NQR line leaves out the hyperfine field of that order, which would split it.", "The remaining notes are on the crystal's structure and ground state.", "The ground state's moments on uranium are the spins alone, without the orbital moments that spin–orbit coupling brings. The real moments on uranium, and their order, may be quite different, or they may vanish.", "In our tests on UO₂, CeO₂ and CeF₃, the gap in r²SCAN+U was about 1 to 3 eV too narrow (against the measured gaps in Chen and Kaltsoyannis, J. Phys. Chem. C 126, 11426, 2022; Lukens et al., Chemical Science, 2023; and Itoh et al., Journal of Luminescence, 2009).", "With spin–orbit coupling a gap in r²SCAN+U is usually too narrow, so it needn't be nearer the real one than the gap without.", "r²SCAN+U can choose the wrong magnetic order, or give one to a crystal that really has none."], "caution": "Some of these results are doubtful; see the notes after them.", "structure": {"cell": {"a": 9.248, "b": 12.484, "c": 10.362, "beta": 112.81}, "sites": [["Cs", "4e", 0, 0.3476, 0.25], ["Li", "4e", 0, 0.6915, 0.25], ["U", "4a", 0, 0, 0], ["Cl", "4e", 0, 0.0772, 0.25], ["Cl", "8f", 0.1004, 0.2021, 0.6095], ["Cl", "8f", 0.1949, 0.4258, 0.9176]], "relaxed_in": "r²SCAN+U (U = 1 eV on uranium)", "starting_structure": "a calculated one from the Alexandria database"}, "values": {"sites": {"Cs": {"Vzz_1e21_V_per_m2": 7.93, "asymmetry": 0.07, "isotope": "133Cs", "quadrupole_coupling_size_MHz": 0.658, "highest_NQR_line_MHz": 0.141}, "Li": {"Vzz_1e21_V_per_m2": -0.021, "asymmetry": 0.92, "isotope": "7Li", "quadrupole_coupling_size_MHz": 0.02, "highest_NQR_line_MHz": 0.011}, "U": {"Vzz_1e21_V_per_m2": null}, "Cl1": {"Vzz_1e21_V_per_m2": 4.73, "asymmetry": 0.44, "Vzz_axis": "along c", "isotope": "35Cl", "quadrupole_coupling_size_MHz": 9.35, "highest_NQR_line_MHz": 4.82}, "Cl2": {"Vzz_1e21_V_per_m2": 3.64, "asymmetry": 0.38, "Vzz_axis": "at 33° to its shortest bond (to Li)", "isotope": "35Cl", "quadrupole_coupling_size_MHz": 7.19, "highest_NQR_line_MHz": 3.68}, "Cl3": {"Vzz_1e21_V_per_m2": 4.41, "asymmetry": 0.18, "Vzz_axis": "at 21° to its shortest bond (to Li)", "isotope": "35Cl", "quadrupole_coupling_size_MHz": 8.72, "highest_NQR_line_MHz": 4.38}}}, "ground_state": {"method": "r²SCAN+U", "program": "dft", "energy_above_hull_meV_per_atom": 41, "magnetic_order": "ferromagnetic", "kind_of_order_is_decided_in_this_method": false}, "notes_on_the_results": {"notes": ["In 10²¹ V/m², Vzz comes out as −9.42 (asymmetry 0.60) at U. That isn't given as a value, since the f shell may be partly filled, and this calculation can't be relied on for which of its orbitals are filled.", "By Löwdin's projections, Cl1's p orbital along the axis of Vzz holds 1.72 electrons, and the two across it 1.84 each on average; Cl2's p orbital along the axis of Vzz holds 1.80 electrons, and the two across it 1.86 each on average; Cl3's p orbital along the axis of Vzz holds 1.80 electrons, and the two across it 1.87 each on average. These counts move charge from anions to cations, so they compare only between sites with like neighbours, and to about 0.03 electron. In our tests an imbalance of under 0.2 electron followed the gradient poorly.", "Where the asymmetry is near 1, Vzz's sign and axis say little.", "The remaining notes are on the crystal's structure and ground state.", "The magnetic order is undecided, since the lowest states are too close to rank with confidence.", "The electrons with a U may settle in several states, and this is the lowest that a search found in this cell."]}, "run_times": {"this_property": ["r²SCAN+U single point with electric field gradients (16 atoms, 96 k-points, spin-polarised): 78 s on 16 vCPUs (Intel Xeon).", "r²SCAN+U single point (16 atoms, 96 k-points, spin-polarised): 80 s on 16 vCPUs (Intel Xeon).", "Together these used 42 vCPU-minutes."]}}